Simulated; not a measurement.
{"formula": "K3YF6", "space_group": "P2_1/c", "property": "the optical frequencies, with the atoms that move in each", "method": {"name": "lattice dynamics at Γ, starting from the crystal as relaxed in LDA", "program": "our DFT code", "run_in": "LDA", "as_run": ["Our DFT code calculated the vibrations at Γ by perturbation theory in LDA, for the relaxed crystal."], "in_general": "The harmonic frequencies at the zone centre of the primitive cell are calculated in the ground state's own method and magnetic order, for a metal or an insulator. They leave out the longitudinal shift, anharmonicity and the rest of the zone, so they can't show that a crystal is stable. Against 15 or more crystals' measurements, r²SCAN's and HSE06's highest frequency was typically 2 or 3% off, more if soft. Our DFT code gives the force constants, or VASP the forces on displaced atoms, from which our own scripts take them. The scripts impose the crystal's symmetry and the acoustic sum rule, and find the modes."}, "notes": ["Our DFT code calculated the vibrations at Γ by perturbation theory in LDA, for the relaxed crystal."], "values": {"lowest_optical_vibration_at_Γ_in_cm⁻¹": 33, "highest_vibration_at_Γ_without_the_longitudinal_shift_in_cm⁻¹": 480}, "structure": {"cell": {"a": 6.127, "b": 6.409, "c": 10.447, "beta": 123.92}, "sites": [["K", "2a", 0, 0, 0], ["K", "4e", 0.2191, 0.0584, 0.7419], ["Y", "2d", 0.5, 0, 0.5], ["F", "4e", 0.1658, 0.1803, 0.4469], ["F", "4e", 0.2456, 0.7314, 0.4194], ["F", "4e", 0.4004, 0.067, 0.2722]], "relaxed_in": "LDA", "starting_structure": "a calculated one from the Materials Project"}, "notes_on_the_results": {"notes": ["Optical vibrations at Γ in cm⁻¹, each with the element that has the largest share of its kinetic energy: 33 (55% F), 47 (61% F), 58 (76% F), 59 (63% F), 73 (36% K), 80 (78% F), 82 (35% F), 82 (65% K), 92 (53% K), 95 (62% F), 107 (60% F), 109 (64% F), 115 (79% K), 116 (73% K), 118 (45% K), 123 (53% K), 132 (55% K), 133 (60% F), 135 (46% F), 142 (70% K), 143 (62% F), 150 (45% K), 157 (55% F), 160 (80% K), 166 (46% K), 167 (56% K), 168 (66% F), 170 (42% K), 172 (48% F), 187 (45% K), 189 (53% F), 194 (68% K), 200 (71% F), 205 (72% F), 207 (84% F), 219 (96% F), 223 (61% F), 225 (87% F), 228 (97% F), 231 (69% F), 236 (45% K), 236 (85% F), 243 (47% F), 250 (99% F), 254 (67% F), 381 (100% F), 390 (100% F), 390 (75% F), 394 (100% F), 394 (74% F), 399 (74% F), 414 (72% F), 415 (99% F), 420 (74% F), 430 (70% F), 477 (100% F), 480 (100% F). In a polar crystal these are the transverse frequencies.", "Each element's frequency in cm⁻¹, if one of its atoms moved in every primitive cell, all in step, with the other atoms held, as a root mean square over sites and directions: K 150, Y 241 and F 266. The root mean square of all the frequencies at Γ, with the three acoustic ones as zero, is 235 cm⁻¹."]}, "run_times": {"this_calculation": ["Our DFT code, LDA DFPT Γ-point phonons with their ground state (20 atoms, 36 k-points): 20 s on 16 vCPUs (AMD EPYC)."]}}